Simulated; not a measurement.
{"compound": "Hg(S2CNMe2)2", "formula": "C6H12HgN2S4", "g_per_mol": 441.0, "ligands_with_charges_guessed_from_their_bond_lengths": {"S2CNMe2": "CN(C)C(=S)[S-], bound by 1 S"}, "crystal": "The start is a measured structure (Tiekink, 2003, doi:10.1039/b301318a; COD 7204897). As it's used here, it's in C2/c and is made of molecules, with 2 C6H12HgN2S4 in a primitive cell.", "method": "Plane-wave PAW DFT in VASP 6.6.1, at 520 eV, without spin–orbit coupling. rev-vdW-DF2 relaxed the crystal, with its cell and in its starting symmetry unless a mode at Γ proved clearly unstable, and the free molecule. r²SCAN-D4, r²SCAN+rVV10 and, in all but the dearest crystals, PBE0-D4 are single points on those structures. The compound is taken to stay this crystal and to evaporate whole: melting, other crystal forms, the loss of a ligand and decomposition weren't calculated, so a value doesn't show that it can be sublimed. Each molecule is in a cube that keeps it over 9 Å from its images, with a dipole correction. The crystal's k-mesh is 2×2×2 for its energies, in a primitive cell of 7.4×9.4×10.0 Å. PBE0's exact exchange is cut off at 7 Å in both phases. No larger or smaller molecule was tried in the vapour. Every method shares rev-vdW-DF2's harmonic vibrations. The crystal has no thermal expansion or disorder, which overstates the entropy of sublimation and the pressure. The gas is ideal, with one conformer and any mirror image. Above its melting point the real pressure is the liquid's, which is lower. The vibrations come from finite differences, of 0.007 Å in the gas and 0.007 Å in the crystal, in a cell of 200 atoms at one k-point, with Phonopy and no dipole–dipole correction. Imaginary modes count as real, and none as under 8 cm⁻¹. By our own approximation, each group that can turn has a weak further spring, so that its entropy tends to a free rotor's and doesn't grow without limit.", "known_errors": ["In a check against measurements, rev-vdW-DF2 met our marks for enthalpies and temperatures, but missed our mark for changes between like compounds. They're mostly halides, carbonyls, cyclopentadienyls and β-diketonates, with no amide or alkoxide. Some vibrations, single points and gases' shapes were redone after its first scores.", "On 69 measured crystals the enthalpy's mean error was 13% in rev-vdW-DF2, 13% in r²SCAN-D4, 19% in r²SCAN+rVV10 and 11% in PBE0-D4, with biases of +8%, +3%, +17% and +3%. Part of that is the measurements', as two of one compound differ by 13% on average, in the 39 that have several. In rev-vdW-DF2 the change between 92 like pairs was off by 14 kJ/mol (81% of its mean size), with the right sign in 40 of the 53 changes of 10 kJ/mol or more.", "On 29, the kelvins at which a measured pressure is reached were off by 8%, 12%, 8% and 12%, in that order of methods, and the pressures by a mean 1.0, 1.6, 1.0 and 1.7 powers of ten. For the 16 metal-organics, hypothetical packings included, log10 of the calculated pressure over the measured one averaged +1.2, +1.9, +0.1 and +2.4, and 9 M(acac)3's entropies of sublimation were 12 to 20% too high, which r²SCAN+rVV10's high enthalpies offset.", "Hypothetical packings were off by 24% in 25 enthalpies and 15% in 6 temperatures, in rev-vdW-DF2. The worst temperature, ZrBr4's, was off by -44%.", "A second DFT program, our DFT code, repeated 44 early crystals' static energies on the same structures. It differed by a mean 1.5% in r²SCAN+rVV10, but was always lower in rev-vdW-DF2: by 4 to 7% for compounds with carbon, and by up to 18% for halides.", "In small crystals, 680 eV (six tested) or finer grids (five) moved the static energies by 0.6% at most. Another 3 Å on the least vacuum and the mesh's least repeat (eleven) moved them by up to 0.3%, or 2% in SbI3. A larger cell for the vibrations moved six crystals' entropies by up to 1.6%, and their lowest optical modes by up to 7%, but in 39 whose first cell had forces of over 0.04 eV/Å it moved the entropy by up to 6%, and in 17 of those a low mode by 10 to 58%. ", "For a random 30 early molecules of over 35 atoms, a longer search of the gas's shapes, from another seed, gained at most 0.6 kJ/mol (0.3% of the static energy). "], "spin": {"net_unpaired_electrons": "0", "about": "No other spin of the crystal's own molecule was calculated."}, "sublimation": [{"change": "Hg(S2CNMe2)2, crystal → Hg(S2CNMe2)2, gas", "static_energy_kJ_per_mol": {"rev-vdW-DF2": 161.7, "r²SCAN-D4": 153.3, "r²SCAN+rVV10": 168.8, "PBE0-D4": 156.8, "range": "15.5 kJ/mol, 10% of their mean size"}, "enthalpy_at_298_K_kJ_per_mol": {"rev-vdW-DF2": 157.6, "r²SCAN-D4": 149.2, "r²SCAN+rVV10": 164.7, "PBE0-D4": 152.7, "range": "15.5 kJ/mol, 10% of their mean size"}, "entropy_at_298_K_and_1_bar_J_per_mol_K": 262, "zero_point_change_kJ_per_mol": -3.7}], "vapour_pressure_over_the_crystal": {"°C": [25, 175, 225, 275], "log10_Pa": {"r²SCAN-D4": [-7.4, 1.2, 2.9, 4.3], "r²SCAN+rVV10": [-10.2, -0.6, 1.3, 2.9], "PBE0-D4": [-8.1, 0.8, 2.6, 4.0]}, "K_at_which_it_is_133_Pa_(1_Torr)": {"rev-vdW-DF2": 500, "r²SCAN-D4": 473, "r²SCAN+rVV10": 523, "PBE0-D4": 484, "range": "50 K, 10% of their mean size"}}, "parts_of_the_first_static_energy_kJ_per_mol": {"parting_the_rigid_molecules_in_rev-vdW-DF2": 178.5, "their_relaxing_in_the_gas_in_rev-vdW-DF2": -16.7, "the_D4_term_of_r²SCAN-D4": 76.2, "the_D4_term_of_PBE0-D4": 144.4}, "in_rev-vdW-DF2": {"mean_bonds_Å": {"measured": {"Hg–S": 2.374}, "relaxed_crystal": {"Hg–S": 2.422}, "gas": {"Hg–S": 2.598}}, "crystal": {"density_g_per_cm3": 2.517, "short_contacts_between_molecules_Å": {"S···H": 2.69, "S···C": 3.43, "S···S": 3.65, "Hg···S": 3.31}, "lowest_optical_modes_at_Γ_cm-1": "19i 20 28 32 34 39 44 46 53 54 56 61", "space_group": "C2/c", "hall_symbol": "-C 2yc", "cell_Å_and_degrees": [17.253, 7.447, 9.98, 90.0, 114.845, 90.0], "fractional_sites": "Hg 0.5000 0.5000 0.5000; S 0.6248 0.4963 0.3584; S 0.5481 0.7958 0.4681; N 0.6542 0.8450 0.3418; C 0.6134 0.7191 0.3842; C 0.6430 0.0380 0.3546; C 0.7114 0.7938 0.2741; H 0.6996 0.0936 0.4473; H 0.5855 0.0642 0.3728; H 0.6354 0.1038 0.2511; H 0.7542 0.6856 0.3382; H 0.7499 0.9107 0.2729; H 0.6745 0.7452 0.1600"}, "gas": {"Hg(S2CNMe2)2": {"search": "The learned potential OrbMol-v2 relaxed 40 shaken starts, with any groups turned, and no other isomer tried. DFT relaxed the shape that it has in the crystal's start, and the potential's lowest. The first ended lower, by 0.3 kJ/mol.", "ligand_atoms_at_bonding_distance": "Hg has 4 S", "dipole_D": 0.06, "symmetry_within_0.3_Å_with_its_nearly_free_rotors_taken_as_round": {"symmetry_number": 4}, "lowest_modes_cm-1": "7 8 33 42 42 54 54 72 73 100 101 118", "structure_Å": "Hg -0.003 0.005 0.000; S 1.231 -0.268 2.273; S -2.450 -0.499 -0.701; S 1.273 2.191 0.564; S -0.012 -1.487 -2.132; N 2.450 2.005 2.949; N -2.510 -1.919 -2.956; C 1.713 1.367 2.014; C -1.726 -1.348 -2.016; C 2.975 3.345 2.702; C 2.934 1.298 4.132; C -1.932 -2.740 -4.016; C -3.964 -1.922 -2.817; H 3.263 3.796 3.660; H 2.206 3.963 2.221; H 3.856 3.313 2.038; H 2.142 0.650 4.527; H 3.220 2.034 4.893; H 3.807 0.667 3.891; H -2.662 -2.837 -4.828; H -1.019 -2.266 -4.397; H -1.668 -3.745 -3.643; H -4.294 -2.684 -2.089; H -4.307 -0.941 -2.465; H -4.414 -2.140 -3.793"}}}, "doubts": ["Some of these results are doubtful; see the notes after them."], "notes_on_the_results": {"doubts": ["In the gas Hg–S is over 6% from the crystal's length, so the molecule's own bonding changes as it leaves.", "Free Hg(S2CNMe2)2 has 2 modes under 15 cm⁻¹ in size. Unless it's only a group's turning, such a mode swings too far in the harmonic model, and each may overstate the pressure two to four times."]}, "run_times": ["r²SCAN single point on a molecule, to choose its spin, in VASP (25 atoms): 51 s on 16 vCPUs (AMD EPYC).", "rev-vdW-DF2 relaxation of a crystal and its cell in VASP (50 atoms): 627 s on 16 vCPUs (Intel Xeon).", "rev-vdW-DF2 force constants of a crystal by finite differences in VASP, 3 runs (200 atoms): 3,534 to 5,103 s each on 16 vCPUs (AMD EPYC).", "phonons and free energies from the force constants, in Phonopy (50 atoms): 3 s on 4 vCPUs (AMD EPYC).", "single points on a crystal, up to r²SCAN+rVV10, in VASP (50 atoms): 286 s on 16 vCPUs (Intel Xeon).", "single points on a crystal, up to PBE0, in VASP (50 atoms): 3,885 s on 16 vCPUs (Intel Xeon).", "rev-vdW-DF2 single point on a molecule in its crystal's shape, in VASP (25 atoms): 241 s on 16 vCPUs (AMD EPYC).", "a search of a molecule's shapes, with the learned potential OrbMol-v2 (25 atoms): 51 s on 8 vCPUs (Intel Xeon).", "rev-vdW-DF2 relaxation of a molecule in VASP, 2 runs (25 atoms): 856 to 938 s each on 16 vCPUs (AMD EPYC).", "rev-vdW-DF2 force constants of a molecule by finite differences in VASP, 2 runs (25 atoms): 1,436 to 1,509 s each on 16 vCPUs (AMD EPYC).", "single points on a molecule, up to r²SCAN+rVV10, in VASP (25 atoms): 290 s on 16 vCPUs (Intel Xeon).", "single points on a molecule, up to PBE0, in VASP (25 atoms): 115 s on 16 vCPUs (AMD EPYC)."]}